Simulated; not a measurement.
{"material": "amorphous Ti₀.₆Hf₀.₄O₂ on GaSb", "family": "amorphous insulators on silicon, germanium and other cubic channels", "design": {"channel": "GaSb", "host": "Ti", "guest": "Hf", "share": 0.4, "nitrogen": 0}, "what": "one cell of amorphous Ti₀.₆Hf₀.₄O₂", "formula": "Hf14Ti21O70", "method": "Quenched from the melt with the learned potential PET-MAD, which also gave the vibrations, and relaxed with its cell in r²SCAN (our DFT code). The gap with vibrations is from one snapshot, so its difference from the gap at rest is noisy. A gap is at Γ. It passes over one filled level for every 20 anions, and up to as many empty ones that are spread over fewer than ten atoms. The optical permittivity is from r²SCAN in VASP.", "check_against_measurements": {"summary": "This method failed its check, against internal photoemission from one group on 12 channels and photoemission from seven groups on silicon. Between channels, a change in the insulator's conduction edge over the channel's valence edge was 0.68 eV off (root mean square), where 0.5 was allowed and predicting no change gives 0.70. A change of insulator was 0.69 eV off for electrons, against 0.64, and 0.87 for holes, against 0.92. Without silica, both were about twice as far off as predicting no change. Against internal photoemission, the conduction edges of insulators other than silica lay 0.5 eV too low on silicon, on average, and 0.5 eV too high on germanium. Barriers for holes were 0.7 eV too high on average, and Al₂O₃'s and HfO₂'s on silicon 0.9 to 2.3 eV too high. Nine of the alloy channels weren't compared, SiGe among them. The channel's gap, which the barrier for electrons subtracts, is unchecked, as are the density, the permittivity and the bonds.", "properties": {}}, "caveats": ["By our own rule, a cell is partly crystallised if its cations' strongest Bragg peak is over half a perfect crystal's. Glassy ones have 0.15 to 0.4 of it, and some lie between.", "The hybrid's gaps of these glasses can miss those of real films by about 2 eV either way. Silica's is 9.9 eV against a measured 8.9 (Afanas'ev and Stesmans, 2000)."], "quench_ps": 13.8, "partly_crystallised": false, "density_g_cm3": 5.847, "optical_permittivity_zz": 4.7, "gap_ev": {"r2scan": 3.479, "hse06": 4.631, "dielectric_dependent_pbe0": 5.039, "dielectric_dependent_pbe0_with_vibrations": 4.925}, "cations": {"Hf": {"anions_around": 6.357, "median_bond_angstrom": 2.101}, "Ti": {"anions_around": 5.571, "median_bond_angstrom": 1.928}}, "largest_force_left_ev_angstrom": 0.068, "structure_from_learned_potential": {"lattice_angstrom": [[11.067, 0.0, 0.0], [0.0, 11.067, 0.0], [0.0, 0.0, 11.067]], "sites_fractional": [["O", 0.5473, 0.3661, 0.449], ["O", 0.5068, 0.2531, 0.6718], ["O", 0.018, 0.1128, 0.5719], ["O", 0.9402, 0.126, 0.052], ["O", 0.5433, 0.8996, 0.3286], ["O", 0.769, 0.3279, 0.8533], ["O", 0.0706, 0.3231, 0.8437], ["Ti", 0.4675, 0.5787, 0.7619], ["Ti", 0.6394, 0.7429, 0.9697], ["O", 0.2419, 0.187, 0.1504], ["Ti", 0.7009, 0.6028, 0.5994], ["O", 0.3882, 0.9839, 0.6398], ["O", 0.6621, 0.5173, 0.0268], ["Ti", 0.7372, 0.5133, 0.8725], ["Ti", 0.077, 0.0283, 0.4293], ["O", 0.0389, 0.5307, 0.4671], ["Hf", 0.9708, 0.6533, 0.9942], ["O", 0.0461, 0.9865, 0.2613], ["O", 0.1618, 0.5012, 0.0123], ["O", 0.3896, 0.7019, 0.6874], ["Hf", 0.8258, 0.0991, 0.6387], ["Hf", 0.2936, 0.1074, 0.9744], ["Ti", 0.5231, 0.092, 0.6838], ["O", 0.8196, 0.5299, 0.7143], ["O", 0.3837, 0.7825, 0.4334], ["O", 0.2032, 0.3739, 0.2914], ["Ti", 0.8314, 0.8482, 0.4768], ["O", 0.4821, 0.7119, 0.0323], ["O", 0.4237, 0.0287, 0.0728], ["O", 0.1172, 0.7319, 0.2935], ["Hf", 0.4968, 0.7733, 0.2138], ["O", 0.8588, 0.9156, 0.6657], ["O", 0.362, 0.5107, 0.455], ["O", 0.8835, 0.7164, 0.3726], ["Ti", 0.5623, 0.0443, 0.9969], ["O", 0.1432, 0.7255, 0.026], ["Hf", 0.4664, 0.4675, 0.3057], ["O", 0.6779, 0.7639, 0.141], ["O", 0.447, 0.2986, 0.2234], ["Hf", 0.6219, 0.2545, 0.1689], ["O", 0.7074, 0.7589, 0.543], ["O", 0.0106, 0.8778, 0.4751], ["O", 0.9492, 0.6889, 0.6007], ["Ti", 0.0531, 0.7008, 0.4348], ["Ti", 0.9875, 0.8178, 0.702], ["Hf", 0.4163, 0.9579, 0.4574], ["Hf", 0.3061, 0.2002, 0.3272], ["O", 0.8908, 0.3567, 0.3548], ["O", 0.4623, 0.0977, 0.8511], ["O", 0.7784, 0.895, 0.311], ["Ti", 0.2138, 0.3692, 0.1178], ["O", 0.5316, 0.6295, 0.2981], ["Ti", 0.8318, 0.7641, 0.217], ["Ti", 0.3398, 0.6635, 0.5325], ["O", 0.5458, 0.5418, 0.6109], ["O", 0.0413, 0.348, 0.6008], ["O", 0.2041, 0.1331, 0.7785], ["O", 0.6139, 0.6502, 0.8153], ["O", 0.677, 0.1122, 0.752], ["O", 0.2886, 0.9351, 0.891], ["O", 0.9495, 0.8097, 0.1106], ["O", 0.0562, 0.309, 0.1025], ["Ti", 0.6144, 0.276, 0.8295], ["Hf", 0.3051, 0.6415, 0.0485], ["O", 0.5903, 0.2227, 0.9869], ["O", 0.3156, 0.7932, 0.1707], ["O", 0.9885, 0.7569, 0.8472], ["O", 0.151, 0.0138, 0.0572], ["O", 0.5737, 0.4316, 0.8261], ["O", 0.7524, 0.511, 0.4826], ["Hf", 0.9238, 0.2824, 0.9589], ["Ti", 0.9833, 0.5209, 0.6397], ["O", 0.343, 0.5098, 0.1627], ["O", 0.1303, 0.8972, 0.6858], ["O", 0.4519, 0.1002, 0.347], ["O", 0.5773, 0.0338, 0.5303], ["O", 0.6417, 0.0703, 0.155], ["O", 0.2865, 0.3029, 0.9614], ["Ti", 0.0639, 0.1273, 0.1549], ["O", 0.0915, 0.1834, 0.3432], ["O", 0.6548, 0.4283, 0.249], ["Ti", 0.256, 0.9741, 0.7447], ["O", 0.7763, 0.2602, 0.5625], ["Ti", 0.7733, 0.4734, 0.1359], ["O", 0.8777, 0.6006, 0.1643], ["O", 0.7937, 0.6811, 0.9362], ["O", 0.7912, 0.3118, 0.0995], ["O", 0.8948, 0.479, 0.9647], ["O", 0.9292, 0.1597, 0.7866], ["Ti", 0.4235, 0.3746, 0.5614], ["Hf", 0.0558, 0.3565, 0.4111], ["Ti", 0.0651, 0.2115, 0.712], ["Hf", 0.1354, 0.8516, 0.1567], ["O", 0.1854, 0.6975, 0.539], ["Hf", 0.223, 0.4369, 0.844], ["O", 0.3498, 0.5683, 0.8892], ["O", 0.243, 0.0251, 0.4237], ["O", 0.8051, 0.0246, 0.4724], ["O", 0.6955, 0.2117, 0.331], ["O", 0.3112, 0.2761, 0.4946], ["Hf", 0.6618, 0.036, 0.3505], ["O", 0.3463, 0.4414, 0.7029], ["Ti", 0.7394, 0.3474, 0.4327], ["O", 0.6263, 0.9028, 0.9381], ["O", 0.093, 0.5398, 0.7503]]}, "structure_after_r2scan": {"lattice_angstrom": [[10.9, 0.442, 0.097], [0.442, 11.204, 0.122], [0.097, 0.122, 10.774]], "sites_fractional": [["O", 0.5386, 0.3755, 0.4551], ["O", 0.4932, 0.2569, 0.6832], ["O", 0.0185, 0.1115, 0.5739], ["O", 0.9302, 0.1253, 0.0673], ["O", 0.5464, 0.8884, 0.335], ["O", 0.7732, 0.3301, 0.8465], ["O", 0.0711, 0.32, 0.8418], ["Ti", 0.4679, 0.5853, 0.7816], ["Ti", 0.6563, 0.7469, 0.9527], ["O", 0.2505, 0.1721, 0.1499], ["Ti", 0.6825, 0.621, 0.5987], ["O", 0.3992, 0.9761, 0.6588], ["O", 0.6619, 0.5391, 0.0191], ["Ti", 0.7469, 0.5118, 0.8642], ["Ti", 0.083, 0.0232, 0.4347], ["O", 0.0428, 0.5278, 0.4615], ["Hf", 0.9891, 0.6378, 0.9862], ["O", 0.0516, 0.9817, 0.267], ["O", 0.1314, 0.4893, 0.0078], ["O", 0.3582, 0.7209, 0.7253], ["Hf", 0.8372, 0.0967, 0.6442], ["Hf", 0.2939, 0.0906, 0.964], ["Ti", 0.5204, 0.0933, 0.6928], ["O", 0.8147, 0.528, 0.6988], ["O", 0.379, 0.7837, 0.4695], ["O", 0.193, 0.3639, 0.2899], ["Ti", 0.8389, 0.8482, 0.4841], ["O", 0.4879, 0.7336, 0.9958], ["O", 0.4512, 0.9913, 0.0788], ["O", 0.1335, 0.73, 0.2937], ["Hf", 0.495, 0.819, 0.1797], ["O", 0.8721, 0.915, 0.6713], ["O", 0.348, 0.52, 0.4489], ["O", 0.8934, 0.7159, 0.3715], ["Ti", 0.58, 0.0429, 0.9945], ["O", 0.1598, 0.7069, 0.0329], ["Hf", 0.4511, 0.4787, 0.294], ["O", 0.6799, 0.7656, 0.1318], ["O", 0.4447, 0.3018, 0.2335], ["Hf", 0.6226, 0.2609, 0.1678], ["O", 0.7034, 0.7728, 0.5439], ["O", 0.0201, 0.8723, 0.4793], ["O", 0.9422, 0.6938, 0.5981], ["Ti", 0.0622, 0.6946, 0.4339], ["Ti", 0.0139, 0.8134, 0.6936], ["Hf", 0.4232, 0.9532, 0.4696], ["Hf", 0.3073, 0.1977, 0.3267], ["O", 0.8762, 0.3703, 0.3516], ["O", 0.4629, 0.0877, 0.8641], ["O", 0.7821, 0.8956, 0.3093], ["Ti", 0.2063, 0.3629, 0.1115], ["O", 0.4654, 0.6453, 0.2251], ["Ti", 0.8352, 0.7626, 0.2136], ["Ti", 0.3383, 0.6566, 0.553], ["O", 0.5143, 0.5878, 0.6078], ["O", 0.036, 0.3479, 0.6012], ["O", 0.2125, 0.1307, 0.7937], ["O", 0.6212, 0.6555, 0.7965], ["O", 0.6773, 0.1172, 0.7585], ["O", 0.3029, 0.9166, 0.9041], ["O", 0.9504, 0.8017, 0.1004], ["O", 0.0512, 0.2972, 0.1032], ["Ti", 0.621, 0.2818, 0.8222], ["Hf", 0.3351, 0.6477, 0.0667], ["O", 0.5883, 0.2284, 0.9801], ["O", 0.3118, 0.8189, 0.1602], ["O", 0.0153, 0.7576, 0.8452], ["O", 0.1463, 0.0135, 0.0511], ["O", 0.5753, 0.4426, 0.8127], ["O", 0.7203, 0.5213, 0.4786], ["Hf", 0.9253, 0.2758, 0.9589], ["Ti", 0.9801, 0.5223, 0.6354], ["O", 0.3233, 0.4914, 0.1536], ["O", 0.1455, 0.9084, 0.6889], ["O", 0.4609, 0.0957, 0.3504], ["O", 0.577, 0.0373, 0.5389], ["O", 0.6491, 0.0778, 0.1551], ["O", 0.2869, 0.3011, 0.9616], ["Ti", 0.0624, 0.1256, 0.1606], ["O", 0.083, 0.179, 0.3452], ["O", 0.6382, 0.4389, 0.2428], ["Ti", 0.2954, 0.8801, 0.7505], ["O", 0.7698, 0.2633, 0.569], ["Ti", 0.7712, 0.4801, 0.134], ["O", 0.8809, 0.5964, 0.1579], ["O", 0.8103, 0.6749, 0.9122], ["O", 0.7845, 0.3193, 0.0975], ["O", 0.8905, 0.4704, 0.9641], ["O", 0.938, 0.153, 0.7973], ["Ti", 0.4065, 0.3746, 0.5613], ["Hf", 0.0439, 0.3534, 0.4103], ["Ti", 0.0776, 0.2019, 0.7213], ["Hf", 0.129, 0.8509, 0.145], ["O", 0.1746, 0.6904, 0.5676], ["Hf", 0.2179, 0.4371, 0.8458], ["O", 0.3501, 0.5539, 0.906], ["O", 0.2518, 0.0275, 0.4273], ["O", 0.8059, 0.0239, 0.4759], ["O", 0.693, 0.2138, 0.3352], ["O", 0.3027, 0.2768, 0.5002], ["Hf", 0.6594, 0.0387, 0.3515], ["O", 0.3375, 0.4676, 0.6955], ["Ti", 0.725, 0.3526, 0.4368], ["O", 0.6565, 0.9085, 0.927], ["O", 0.0744, 0.5394, 0.7633]]}, "run_times": ["r²SCAN and HSE06 on the channel's crystal in our DFT code (8 atoms): 64 s on 16 vCPUs (AMD EPYC).", "melt, quench and vibrations of the glass with PET-MAD, 6 runs (105 atoms): 894 to 1,101 s each on 4 vCPUs (Intel Xeon).", "r²SCAN relaxation of the glass in our DFT code, 6 runs (105 atoms): 194 to 494 s each on 16 vCPUs (AMD EPYC).", "levels of the glass in our DFT code, once with HSE06 and twice with dielectric-dependent PBE0, 6 runs (105 atoms): 345 to 821 s each on 16 vCPUs (AMD EPYC, Intel Xeon).", "melt and quench of the insulator on the channel with PET-MAD, 10 runs (250 atoms): 486 to 1,178 s each on 16 vCPUs (AMD EPYC, Intel Xeon).", "r²SCAN relaxation of the stack in our DFT code, 10 runs (250 atoms): 453 to 1,025 s each on 16 vCPUs (AMD EPYC, Intel Xeon)."]}